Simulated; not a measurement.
{"formula": "FeBr2", "space_group": "P-3m1", "property": "relaxed structure and ground state", "method": {"name": "r²SCANh", "program": "dft", "in_general": "The crystal is relaxed with density functional theory in a plane-wave PAW code, using r²SCANh, a hybrid of r²SCAN with a tenth of exact exchange, with spin. DFT starts from a learned potential's guess (PET-MAD or PET-OMat) where that lies near the starting structure, and from the starting structure too where the guess goes far. A few collinear magnetic orders are tried wherever a moment survives, and the relaxation keeps the starting symmetry unless such an order lowers it. All this is at 0 K, for perfectly ordered crystals, without zero-point energy, spin–orbit coupling, a Hubbard U or long-range dispersion forces. Here r²SCAN relaxes each crystal first and searches its magnetic orders. r²SCANh then relaxes it again on a coarser k-mesh, and its energy is corrected to the usual mesh by the change that r²SCAN shows between the two. That leaves an error of about 2 meV per atom in an insulator, and up to 20 in a metal. Where both functionals give a crystal no moments and a gap of over 0.15 eV, and r²SCAN shows that the coarser mesh displaces its structure, that is corrected in the same way."}, "values": {"volume_Å3_per_atom": 26.68, "density_g_per_cm3": 4.47, "formation_energy_eV_per_atom": -0.921, "band_gap_eV": 2.46, "least_direct_gap_eV": 2.46, "magnetic_order": "antiferromagnetic", "net_spin_moment_μB_per_formula_unit": 0.0, "largest_atomic_spin_moment_μB": 3.62}, "structure": {"cell": {"a": 3.774, "c": 6.488}, "sites": [["Fe", "1a", 0, 0, 0], ["Br", "2d", "1/3", "2/3", 0.228]], "relaxed_in": "r²SCANh", "starting_structure": "a measured one from the Crystallography Open Database", "before_relaxation": {"space_group": "P-3m1", "cell": {"a": 3.776, "c": 6.227}, "sites": [["Fe", "1a", 0, 0, 0], ["Br", "2d", "1/3", "2/3", 0.2381]]}}, "measured": ["Measured at an unlisted temperature: a = 3.776 Å and c = 6.227 Å (Zeitschrift für Kristallographie - New Crystal Structures 216, 510, 2001; COD 8101148). The relaxed volume is 4.1% larger. In the measured cell, the relaxed fractional coordinates put every atom within 0.07 Å of its measured place."], "notes_on_the_results": {"notes": ["Relaxed FeBr₂: space group P-3m1, 3 atoms in the primitive cell, 26.68 Å³ per atom, 4.47 g/cm³", "Neighbours: Fe has 6 Br at 2.63 Å [FeBr₆ octahedron]. Br has 3 Fe at 2.63 Å. The shortest Fe–Fe distance is 3.77 Å.", "The strongest bonds, judged by their lengths, form layers, and the shortest contact between those is Br–Br at 4.15 Å.", "DFT ends in this structure both from the starting structure and from a learned potential's guess. Those two relaxations were in r²SCAN, from whose result r²SCANh went on.", "Formation energy: −0.921 eV per atom, from ferromagnetic bcc Fe (space group Im-3m) and solid Br₂ (space group Cmce).", "Magnetism: undecided, since the states that were compared may fill their orbitals differently. The results here are for the one that ends lowest, which is antiferromagnetic, with no net moment. That doubt is from r²SCAN's search. Spins are opposed in 2/3 of the Fe–Fe pairs at 3.77 Å. The moments within atomic spheres, whose radii are about 0.4 of each atom's shortest bond and so grow with it, are Fe ±3.62 μB. r²SCAN searched the magnetic orders from 12 collinear starts, and its best with opposed spins was then relaxed in r²SCANh, as were parallel spins. In r²SCANh it lies 0.1 meV per Fe below them, which is too little to rank them. The order that can't be ranked against this one has a net moment.", "This order strains the crystal by up to 1.1%, which is averaged out in the structure above. Before that averaging, Fe has 6 Br (4 at 2.62 and 2 at 2.66 Å).", "r²SCAN had relaxed the crystal to 26.48 Å³ per atom.", "Band gap (r²SCANh): 2.46 eV, direct. That is in the zone of the magnetic cell, which is 4 times as large as the crystal's primitive cell and folds its bands. On this structure r²SCAN's gap is 0.84 eV, and direct."]}, "run_times": {"this_calculation": ["r²SCAN single point, 19 runs: from 4 s (3 atoms, 144 k-points, spin-polarised) to 41 s (6 atoms, 144 k-points, spin-polarised, light settings) on 4 vCPUs, summing to 4.8 min.", "r²SCAN single point, 3 runs (spin-polarised): from 13 s (12 atoms, 72 k-points, light settings) to 23 s (3 atoms, 2,592 k-points) on 16 vCPUs, summing to 49 s.", "r²SCAN relaxation, 3 runs (3 atoms, spin-polarised): from 15 s (240 k-points, 5 steps) to 2.4 min (576 k-points, 11 steps) on 4 vCPUs, summing to 3.0 min.", "r²SCAN relaxation, 7 runs (spin-polarised): from 31 s (6 atoms, 560 k-points, 2 steps) to 1.9 min (12 atoms, 72 k-points, 15 steps) on 16 vCPUs, summing to 7.5 min.", "r²SCANh single point, 5 runs (spin-polarised): from 26 s (3 atoms, 192 k-points) to 4.8 min (12 atoms, 48 k-points) on 16 vCPUs, summing to 13 min.", "PBEsol+U single point, 8 runs (spin-polarised): from 1 s (3 atoms, 36 k-points) to 7 s (12 atoms, 9 k-points) on 4 vCPUs, summing to 29 s.", "PBEsol+U search for the lowest filling of the orbitals, 2 runs (spin-polarised, light settings): 20 s (12 atoms, 9 k-points) and 23 s (3 atoms, 36 k-points) on 4 vCPUs (Intel Xeon).", "r²SCANh relaxation, 2 runs (spin-polarised): 4.2 min (3 atoms, 192 k-points, 7 steps) and 16 min (12 atoms, 48 k-points, 4 steps) on 16 vCPUs.", "r²SCAN single point with band energies, 2 runs (12 atoms, 120 k-points, spin-polarised): 15 s (bands at 5 k-points) and 19 s (bands at 122 k-points) on 16 vCPUs (AMD EPYC).", "r²SCANh single point with band energies (12 atoms, 30 k-points, bands at 1 k-point, spin-polarised): 2.7 min on 16 vCPUs (AMD EPYC).", "Together these used 12 vCPU-hours."]}}